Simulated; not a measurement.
{"formula": "Ga2SiSe", "space_group": "I-42d", "property": "dielectric response", "method": {"name": "r²SCAN perturbation theory, at 0 K", "program": "dft", "known_error": "In our tests against measurements, in r²SCAN, electronic permittivities of main-group and closed-shell compounds were typically 4% too high (65 crystals), and static ones under 20 were 4% off (85, mostly measured at room temperature)."}, "notes": ["In our tests on crystals that have gaps under 1.5 eV and no Pb or Bi, the electronic permittivity was up to 40% off.", "The indices and the reflectance, at normal incidence, hold well below the gap and above the vibrations, and the polarisability is by Clausius and Mossotti's relation. A single permittivity is a mean over directions, and the single index and the reflectance follow from the mean electronic permittivity. The principal indices are listed lowest first, and the birefringence is their spread.", "Tensors have x along a and y in the plane of a and b, and a Born tensor is that of the atom at its site's listed position, with a row for each direction of the field.", "The listed frequencies are harmonic, at Γ and transverse, with each degenerate set given once. Stability away from Γ wasn't calculated.", "The static permittivity is for a cell that keeps its shape, so it leaves out any part from a piezoelectric strain.", "The remaining notes are on the crystal's structure and ground state.", "The gap in r²SCAN is typically 20 to 30% too narrow, by our tests."], "caution": "Some of these results are doubtful; see the notes after them.", "values": {"static_permittivity": 14.3, "electronic_permittivity": 11.1, "ionic_permittivity": 3.2, "refractive_index": 3.32, "principal_refractive_indices": [3.303, 3.303, 3.368], "birefringence": 0.065, "reflectance_below_the_gap": 0.289, "electronic_polarisability_Å3_per_formula_unit": 17.0, "static_permittivity_tensor": [[14.1, 0, 0], [0, 14.1, 0], [0, 0, 14.6]], "electronic_permittivity_tensor": [[10.9, 0, 0], [0, 10.9, 0], [0, 0, 11.3]], "born_charges_e": [{"site": "Ga", "mean": 2.01, "tensor": [[2.09, 0, 0], [0, 1.99, -0.34], [0, -0.2, 1.94]]}, {"site": "Si", "mean": -1.16, "tensor": [[-1.19, -0.04, 0], [0.04, -1.19, 0], [0, 0, -1.1]]}, {"site": "Se", "mean": -2.85, "tensor": [[-2.88, 0.02, 0], [-0.02, -2.88, 0], [0, 0, -2.79]]}], "infrared_active_frequencies_cm-1": [74, 109, 120, 172, 174, 188, 349, 398, 411], "permittivity_that_each_adds": [0.03, 0.1, 0.0, 0.99, 0.35, 1.38, 0.15, 0.12, 0.09], "other_optical_frequencies_cm-1": [114, 171, 179, 189, 241, 380], "highest_polar_longitudinal_frequency_cm-1": 416}, "structure": {"cell": {"a": 5.679, "c": 11.481}, "sites": [["Ga", "8d", 0.2233, 0.25, 0.125], ["Si", "4a", 0, 0, 0], ["Se", "4b", 0, 0, 0.5]], "relaxed_in": "r²SCAN", "starting_structure": "a calculated one from the Alexandria database"}, "ground_state": {"method": "r²SCAN", "program": "dft", "energy_above_hull_meV_per_atom": 37, "magnetic_order": "none"}, "notes_on_the_results": {"notes": ["The k-mesh may be coarse for the vibrations. It wasn't refined further, since a small error in their forces would change the static permittivity by under 4%.", "The least direct gap is only 1.49 eV in r²SCAN, whose gaps are usually too narrow, so the electronic permittivity and the figures that follow from it may be too large. In our tests r²SCAN's ε∞ was 7% above measurement in GaAs, but 29% in Cu₂O, whose band edge has d states.", "Of the 3.20 that the ions add to the mean permittivity, 1.38 comes from the vibration at 188 cm⁻¹ (kinetic energy 68% Se and 31% Ga), 0.99 from that at 172 cm⁻¹ (59% Se and 40% Ga) and 0.35 from that at 174 cm⁻¹ (75% Se and 20% Ga). The lowest vibration that adds 0.1 or more is at 109 cm⁻¹ (82% Ga and 17% Si), and adds 0.10. The polar vibrations' mean frequency, weighted by what each adds and taken over inverse squares, is 183 cm⁻¹. That leaves out those under 109 cm⁻¹, which together add only 0.03.", "The lowest optical vibration's kinetic energy is 73% Ga and 23% Se, and the highest one's 74% Si and 26% Ga."]}, "run_times": {"this_property": ["r²SCAN DFPT Γ-point phonons, permittivity and Born charges with their ground state (8 atoms, 147 k-points, further k-points of its own for the field's response): 42 s on 16 vCPUs (AMD EPYC)."]}}